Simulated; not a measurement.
{"formula": "PtGeSe", "space_group": "P2_13", "property": "effective masses", "method": {"name": "r²SCAN without spin–orbit coupling or phonons, as the bare bands' conductivity masses, averaged over each edge's carriers at 300 K", "program": "The DFT code and BoltzTraP2 26.3.1", "known_error": "In our tests against HSE06 with spin–orbit coupling, r²SCAN's mean masses were 8% off for the electrons of 12 semiconductors and 13% off for the holes of nine, which were mostly too light."}, "notes": ["The distance to the next band is the least at one k-point, among the states within 0.1 eV of the edge.", "Coordinates of k are in the reciprocal axes of the conventional cell."], "caution": "The crystal's structure or ground state is in some doubt; see the notes after the results.", "values": {"electron_mass_mₑ": 0.5, "electron_density_of_states_mass_mₑ": 1.8, "effective_density_of_conduction_states_at_300_K_per_cm3": 6.2e+19, "conduction_bottom_at": "near k = (0.44, 0.44, 0.44)", "distance_to_the_next_conduction_band_eV": 0.0, "hole_mass_mₑ": 0.31, "hole_density_of_states_mass_mₑ": 1.8, "effective_density_of_valence_states_at_300_K_per_cm3": 5.9e+19, "valence_top_at": "near k = (0.39, 0, 0.35)", "distance_to_the_next_valence_band_eV": 0.3}, "structure": {"cell": {"a": 6.061}, "sites": [["Pt", "4a", 0.0082, 0.0082, 0.0082], ["Ge", "4a", 0.6169, 0.6169, 0.6169], ["Se", "4a", 0.3818, 0.3818, 0.3818]], "relaxed_in": "r²SCAN", "starting_structure": "a guess, made by putting other elements into another crystal's structure, and relaxing or resizing it with learned potentials"}, "ground_state": {"method": "r²SCAN", "program": "dft", "energy_above_hull_meV_per_atom": 22, "magnetic_order": "none"}, "notes_on_the_results": {"notes": ["The remaining notes are on the crystal's structure and ground state.", "The crystal lies 22 meV per atom above another structure of this formula, a measured one (COD 2106920) in space group Pca2_1.", "At its size, the gap in r²SCAN is typically 20 to 40% too narrow, by our tests, and can be under half the real one."]}, "run_times": {"this_property": ["r²SCAN single point with band energies, 2 runs (12 atoms, 5×5×5 k-mesh): 10 s (bands at 1 k-point) and 15 s (bands at 22 k-points) on 4 vCPUs (AMD EPYC).", "r²SCAN single point with band energies, 5 runs (12 atoms, 5×5×5 k-mesh): from 19 s (bands at 320 k-points) to 28 s (bands at 252 k-points) on 16 vCPUs (AMD EPYC), summing to 1.9 min.", "BoltzTraP2, band interpolation and Boltzmann transport (12 atoms, 6 bands, 608 irreducible k-points): 13 s on 4 vCPUs (Intel Xeon).", "Together these used 33 vCPU-minutes."]}}